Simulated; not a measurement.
{"formula": "BaMn2O3", "space_group": "Immm", "property": "dielectric response", "method": {"name": "r²SCAN+U (U = 1.7 eV on Mn) finite displacements for the vibrations and the Born charges, by forces and Berry phases, and HSE06 perturbation theory for the electronic permittivity, at 0 K, in its magnetic order and averaged over that order's domains", "program": "dft", "known_error": "In our tests of this method on magnetic insulators in which HSE06 gave a value, most of them with a U, the electronic permittivity was typically 5% from the measured one (12 crystals, whose mean errors reached 10%), and the static one typically 7% (15, many measured at room temperature, whose mean errors reached 21%)."}, "notes": ["Perturbation theory here doesn't take r²SCAN with spin, so the electronic permittivity is HSE06's, on the same structure.", "The indices and the reflectance, at normal incidence, hold well below the gap and above the vibrations, and the polarisability is by Clausius and Mossotti's relation. A single permittivity is a mean over directions, and the single index and the reflectance follow from the mean electronic permittivity. The principal indices are listed lowest first, and the birefringence is their spread.", "Tensors have x along a and y in the plane of a and b, and a Born tensor is that of the atom at its site's listed position, with a row for each direction of the field. An element's sites are numbered in the structure's order.", "The listed frequencies are harmonic, at Γ and transverse, with each degenerate set given once. Stability away from Γ wasn't calculated.", "The remaining notes are on the crystal's structure and ground state.", "In our tests on oxides of divalent Mn or Ni, the gap in r²SCAN with a U was mostly too narrow, by up to 1.8 eV.", "r²SCAN+U can choose the wrong magnetic order, or give one to a crystal that really has none."], "caution": "The crystal's structure or ground state is in some doubt; see the notes after the results.", "structure": {"cell": {"a": 3.546, "b": 4.381, "c": 10.973}, "sites": [["Ba", "2a", 0, 0, 0], ["Mn", "4i", 0, 0, 0.312], ["O", "2c", 0.5, 0.5, 0], ["O", "4j", 0.5, 0, 0.2043]], "relaxed_in": "r²SCAN+U (U = 1.7 eV on Mn)", "starting_structure": "a measured one from the Crystallography Open Database"}, "values": {"static_permittivity": 18.6, "electronic_permittivity": 4.27, "ionic_permittivity": 14.3, "refractive_index": 2.07, "principal_refractive_indices": [2.059, 2.061, 2.076], "birefringence": 0.017, "reflectance_below_the_gap": 0.121, "electronic_polarisability_Å3_per_formula_unit": 10.6, "static_permittivity_tensor": [[19.1, 0, 0], [0, 21.9, 0], [0, 0, 14.8]], "electronic_permittivity_tensor": [[4.24, 0, 0], [0, 4.25, 0], [0, 0, 4.31]], "born_charges_e": [{"site": "Ba", "mean": 2.88, "tensor": [[3.0, 0, 0], [0, 2.76, 0], [0, 0, 2.88]]}, {"site": "Mn", "mean": 2.1, "tensor": [[1.9, 0, 0], [0, 2.36, 0], [0, 0, 2.04]]}, {"site": "O1", "mean": -2.37, "tensor": [[-1.88, 0, 0], [0, -2.41, 0], [0, 0, -2.83]]}, {"site": "O2", "mean": -2.35, "tensor": [[-2.46, 0, 0], [0, -2.54, 0], [0, 0, -2.06]]}], "infrared_active_frequencies_cm-1": [90, 117, 143, 155, 224, 309, 311, 326, 513], "permittivity_that_each_adds": [1.8, 1.52, 1.88, 1.3, 3.58, 0.77, 1.85, 1.44, 0.18], "other_optical_frequencies_cm-1": [170, 201, 254, 331, 403, 430], "highest_polar_longitudinal_frequency_cm-1": 581}, "ground_state": {"method": "r²SCAN+U", "program": "dft", "energy_above_hull_meV_per_atom": 0, "magnetic_order": "antiferromagnetic"}, "notes_on_the_results": {"notes": ["Of the 14.3 that the ions add to the mean permittivity, 3.58 comes from the vibration at 224 cm⁻¹ (kinetic energy 78% O and 22% Mn), 1.88 from that at 143 cm⁻¹ (52% Ba, 25% Mn and 23% O) and 1.85 from that at 311 cm⁻¹ (76% O and 24% Mn). The lowest vibration that adds 0.1 or more is at 90 cm⁻¹ (52% Ba, 37% Mn and 11% O), and adds 1.80. The polar vibrations' mean frequency, weighted by what each adds and taken over inverse squares, is 156 cm⁻¹.", "The lowest optical vibration's kinetic energy is 52% Ba, 37% Mn and 11% O, and the highest one's 97% O.", "The structure's symmetry forbids piezoelectricity.", "For comparison, the crystal was relaxed again and calculated wholly in PBEsol, with a U of 3.9 eV on Mn. Its volume there is 1.3% smaller. Its gap on the k-mesh is then 1.65 eV. That gives a mean electronic permittivity of 4.87 and a static one of 21.1, with the lowest vibration at 87 cm⁻¹. That relaxation, and any run in PBEsol with phonons or Berry phases, count in this record's times, but not in its values.", "The remaining notes are on the crystal's structure and ground state.", "In its magnetic order, a distortion strains the crystal by up to 0.4%, which is averaged out in the structure that is given."]}, "run_times": {"this_property": ["r²SCAN+U finite-difference Γ-point phonons with their ground state (12 atoms, 96 k-points, spin-polarised): 89 s on 16 vCPUs (AMD EPYC).", "r²SCAN+U single point with Berry-phase polarisation (12 atoms, 5×5×5 k-mesh, spin-polarised): 18 s on 4 vCPUs (AMD EPYC).", "r²SCAN+U single point with Berry-phase polarisation, 10 runs (12 atoms, 5×5×5 k-mesh, spin-polarised): 17 to 22 s each on 16 vCPUs (AMD EPYC), summing to 3.3 min.", "HSE06 single point (12 atoms, 30 k-points, spin-polarised): 27 s on 16 vCPUs (AMD EPYC).", "HSE06 DFPT permittivity and Born charges with their ground state (12 atoms, 30 k-points, further k-points of its own for the field's response, spin-polarised): 5.5 min on 16 vCPUs (AMD EPYC).", "PBEsol+U single point (12 atoms, 60 k-points, spin-polarised): 14 s on 4 vCPUs (AMD EPYC).", "PBEsol+U single point (12 atoms, 288 k-points, spin-polarised): 15 s on 16 vCPUs (AMD EPYC).", "PBEsol+U relaxation (12 atoms, 60 k-points, spin-polarised, 5 steps): 9 s on 16 vCPUs (AMD EPYC).", "PBEsol+U single point with band energies, 3 runs (12 atoms, 288 k-points, spin-polarised): from 12 s (bands at 20 k-points) to 18 s (bands at 95 k-points) on 16 vCPUs (AMD EPYC), summing to 43 s.", "PBEsol+U DFPT Γ-point phonons, permittivity and Born charges with their ground state (12 atoms, 96 k-points, further k-points of its own for the field's response, spin-polarised): 56 s on 16 vCPUs (AMD EPYC).", "Together these used 3.4 vCPU-hours."]}}